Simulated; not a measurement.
{"formula": "K3EuSi3O8(OH)2", "space_group": "Pnma", "property": "orbital make-up of the electronic states", "method": {"name": "r²SCAN, with Löwdin's projections of the states", "program": "our DFT code", "known_error": "In our tests on 61 crystals, our DFT code and VASP agreed within 0.05 eV on a centre and 1 point on a share nine times in ten, but another choice of orbitals often changes a share by 10 to 60% of itself, and typically moves a centre by 0.1 eV, or by 0.3 for an early metal's d and 0.7 for a metal's p."}, "notes": ["Our DFT code projects the states on free atoms' orbitals, made orthogonal by Löwdin's method, and our own script averages over energy, so counts and shares are approximate.", "A shell's centre is the mean energy of the middle 80% of its filled states, over all its element's atoms, and its marks are the means around their 10% and 90% points. Its count includes its share of the bonds, so a formally empty shell has one too.", "What a shell has below the lowest energy that is counted, as in the 2s bands of N, O and F, is left out, so its count can be short.", "Energies are from the valence-band top, and states are counted down to −12 eV, or −17 for K 3p. A shell may have gaps between its marks, so its centre is a mean and needn't be a level. Weight in a distant band can pull a mark far out, and the centre too.", "The shares of the highest filled and the lowest empty state are means over any states that are degenerate with them. Those within 0.3 eV can differ, since a flatter band nearby can outweigh that state.", "The rest of the states lies in shells that aren't named, such as most elements' outer s, or in no orbital, as between the atoms. Most metals' empty p shells aren't projected on, so their neighbours' counts and shares take in part of that weight.", "The d shell of Eu is wide enough to take in part of the neighbours' states, so its weight in the filled states can be too high.", "These states are calculated without spin–orbit coupling, which would split Eu 4f.", "The remaining notes are on the crystal's structure and ground state.", "r²SCAN puts Eu's filled 4f levels too high, which narrows the gap of a compound of divalent Eu or closes it, and its volume can be 5% too small. It also binds trivalent Eu too weakly, by about 0.6 eV for each Eu atom beyond its usual error, in our test against measurement.", "Beside the open 4f shell of trivalent Ce, Eu or Yb, the gap in r²SCAN usually opens at the 4f levels, and was 4 to 8 times too narrow in our tests on five oxides.", "r²SCAN can choose the wrong magnetic order, or give one to a crystal that really has none."], "caution": "The crystal's structure or ground state is in some doubt; see the notes after the results.", "values": {"filled_shells": {"K 3p": {"electrons_per_atom": 6.0, "centre_eV": -12.12, "lower_mark_eV": -12.2, "upper_mark_eV": -12.0}, "Eu 5d": {"electrons_per_atom": 1.2, "centre_eV": -2.91, "lower_mark_eV": -5.0, "upper_mark_eV": -1.3}, "Eu 4f": {"electrons_per_atom": 6.2, "centre_eV": -0.72, "lower_mark_eV": -1.8, "upper_mark_eV": -0.1}, "H 1s": {"electrons_per_atom": 0.4, "centre_eV": -6.88, "lower_mark_eV": -8.3, "upper_mark_eV": -4.8}, "Si 3p": {"electrons_per_atom": 0.9, "centre_eV": -4.42, "lower_mark_eV": -7.1, "upper_mark_eV": -2.2}, "O 2p": {"electrons_per_atom": 5.1, "centre_eV": -2.8, "lower_mark_eV": -6.1, "upper_mark_eV": -1.0}}, "shares_within_0.3_eV_of_the_valence_band_top_percent": {"Eu 4f": 81, "O 2p": 17, "the rest": 2}, "shares_within_0.3_eV_of_the_conduction_band_bottom_percent": {"Eu 4f": 88, "O 2p": 10, "the rest": 2}, "shares_of_the_highest_filled_state_percent": {"Eu 4f": 74, "O 2p": 24, "the rest": 2}, "shares_of_the_lowest_empty_state_percent": {"Eu 4f": 92, "O 2p": 5, "Si 3p": 1, "the rest": 2}, "other_spins_edge_below_the_valence_band_top_eV": 0.76, "other_spins_edge_above_the_conduction_band_bottom_eV": 3.78, "top_and_bottom_have_opposite_spins": false}, "structure": {"cell": {"a": 13.239, "b": 13.585, "c": 5.931}, "sites": [["K", "4c", 0.126, 0.25, 0.0719], ["K", "8d", 0.1367, 0.0183, 0.4166], ["Eu", "4c", 0.4574, 0.25, 0.9203], ["H", "8d", 0.0733, 0.4381, 0.8906], ["Si", "4c", 0.2486, 0.25, 0.5742], ["Si", "8d", 0.0982, 0.6007, 0.9156], ["O", "4c", 0.1283, 0.25, 0.5583], ["O", "4c", 0.2926, 0.25, 0.8253], ["O", "8d", 0.0317, 0.6274, 0.1356], ["O", "8d", 0.0411, 0.6246, 0.6835], ["O", "8d", 0.1325, 0.0178, 0.9187], ["O", "8d", 0.2102, 0.6535, 0.9295]], "relaxed_in": "r²SCAN", "starting_structure": "a measured one from the Crystallography Open Database"}, "ground_state": {"method": "r²SCAN", "program": "our DFT code", "energy_above_hull_meV_per_atom": 0, "magnetic_order": "ferromagnetic", "kind_of_order_is_decided_in_this_method": false}, "notes_on_the_results": {"notes": ["The highest energy at which K 3p holds most of the states is −11.98 eV, and the next band begins 3.40 eV above that.", "The remaining notes are on the crystal's structure and ground state.", "Its Eu has a moment of about 6 μB, which marks it as trivalent, or nearly so. The real trivalent ion has no moment in its ground state, since its orbital moment, which is left out here, cancels its spin. r²SCAN also puts its one empty majority-spin 4f level at or just above the Fermi level, which closes any real gap or makes it far too narrow.", "The magnetic order is undecided, since the lowest states are too close to rank with confidence."]}, "run_times": {"this_property": ["Our DFT code, r²SCAN single point with density of states (76 atoms, 45 k-points, 200-point k-mesh for the density of states, spin-polarised): 11 min on 16 vCPUs (Intel Xeon)."]}}